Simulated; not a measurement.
{"formula": "CsInAl2Br8", "space_group": "R-3", "property": "orbital make-up of the electronic states", "method": {"name": "r²SCAN+rVV10, with Löwdin's projections of the states", "program": "our DFT code", "known_error": "In our tests on 61 crystals, our DFT code and VASP agreed within 0.05 eV on a centre and 1 point on a share nine times in ten, but another choice of orbitals often changes a share by 10 to 60% of itself, and typically moves a centre by 0.1 eV, or by 0.3 for an early metal's d and 0.7 for a metal's p."}, "notes": ["Our DFT code projects the states on free atoms' orbitals, made orthogonal by Löwdin's method, and our own script averages over energy, so counts and shares are approximate.", "A shell's centre is the mean energy of the middle 80% of its filled states, over all its element's atoms, and its marks are the means around their 10% and 90% points. Its count includes its share of the bonds, so a formally empty shell has one too.", "Energies are from the valence-band top, and states are counted down to −17 eV. A shell may have gaps between its marks, so its centre is a mean and needn't be a level. Weight in a distant band can pull a mark far out, and the centre too.", "The shares of the highest filled and the lowest empty state are means over any states that are degenerate with them. Those within 0.3 eV can differ, since a flatter band nearby can outweigh that state.", "The rest of the states lies in shells that aren't named, such as most elements' outer s, or in no orbital, as between the atoms. Most metals' empty p shells aren't projected on, so their neighbours' counts and shares take in part of that weight.", "The empty d shell of Cs isn't projected on, so the other atoms' shares take in part of that weight.", "These states are calculated without spin–orbit coupling, which would split Br 4p, Cs 5p and In 5p.", "The remaining notes are on the crystal's structure and ground state.", "The gap of a halide in r²SCAN+rVV10 is typically 25 to 35% too narrow, by our tests."], "values": {"filled_shells": {"Cs 5p": {"electrons_per_atom": 6.0, "centre_eV": -7.14, "lower_mark_eV": -7.2, "upper_mark_eV": -7.1}, "In 5s": {"electrons_per_atom": 2.0, "centre_eV": -1.9, "lower_mark_eV": -4.1, "upper_mark_eV": 0.0}, "In 5p": {"electrons_per_atom": 0.7, "centre_eV": null, "lower_mark_eV": null, "upper_mark_eV": -1.6}, "Al 3p": {"electrons_per_atom": 1.6, "centre_eV": null, "lower_mark_eV": null, "upper_mark_eV": -2.5}, "Br 4p": {"electrons_per_atom": 5.4, "centre_eV": -2.09, "lower_mark_eV": -4.0, "upper_mark_eV": -1.1}}, "shares_within_0.3_eV_of_the_valence_band_top_percent": {"Br 4p": 51, "In 5s": 44, "Al 3p": 2, "the rest": 3}, "shares_within_0.3_eV_of_the_conduction_band_bottom_percent": {"In 5p": 58, "Br 4p": 10, "Al 3p": 1, "the rest": 31}, "shares_of_the_highest_filled_state_percent": {"Br 4p": 55, "In 5s": 41, "Al 3p": 1, "the rest": 3}, "shares_of_the_lowest_empty_state_percent": {"In 5p": 57, "Br 4p": 9, "the rest": 34}}, "structure": {"cell": {"a": 7.019, "c": 29.383}, "sites": [["Cs", "3a", 0, 0, 0], ["In", "3b", 0, 0, 0.5], ["Al", "6c", 0, 0, 0.2563], ["Br", "6c", 0, 0, 0.3347], ["Br", "18f", -0.0009, 0.3878, 0.437]], "relaxed_in": "r²SCAN+rVV10", "starting_structure": "a calculated one from the Alexandria database"}, "ground_state": {"method": "r²SCAN+rVV10", "program": "our DFT code", "energy_above_hull_meV_per_atom": 8, "magnetic_order": "none"}, "notes_on_the_results": {"notes": ["Part of In 5p lies far down, among the s bands, which pull its lower mark down to −14.6 eV, and can pull its centre too, which comes out at −4.13 eV, so neither is given as a value.", "Part of Al 3p lies far down, among the s bands, which pull its lower mark down to −14.4 eV, and can pull its centre too, which comes out at −6.97 eV, so neither is given as a value.", "The highest energy at which Cs 5p holds most of the states is −7.08 eV, and the next band begins 1.65 eV above that."]}, "run_times": {"this_property": ["Our DFT code, r²SCAN+rVV10 single point with density of states (12 atoms, 5×5×5 k-mesh, 10×10×10 k-mesh for the density of states): 44 s on 16 vCPUs (Intel Xeon)."]}}